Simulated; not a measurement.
{"title": "A matched pair for the selective deposition of HfO₂: Hf(NMe₂)₄, with HCOOH as the inhibitor, on W(110) and on HfO₂", "precursor": "Hf(NMe₂)₄ [tetrakis(dimethylamido)hafnium]", "inhibitor": "HCOOH [formic acid]", "co-reactant": "H₂O [water]", "series": ["Selective deposition: Hf(NMe₂)₄ [tetrakis(dimethylamido)hafnium], after each inhibitor, on two surfaces. The first is bare W(110), and the second is amorphous HfO₂ with 6.7 OH per nm²"], "method": "Plane-wave PAW DFT, on periodic slabs. Learned potentials quenched any glass and proposed the poses and paths, and r²SCAN+rVV10 refined the lowest, so it gives the structures, bond lengths and charges. The other functionals' energies are single points on those structures, with hybrids only where the slab has a gap. A lower pose or path may exist, and only a few sorts of first reaction were searched. On a layer those were up to three sorts at what is left of the surface, and one attack on the inhibitor.", "known_errors": "Such calculations failed our test of whether they predict a measured selectivity. A kinetic rule, which we fixed beforehand, turned their energies into a call of growth on one surface, on the other, or with no selectivity. It was right for 22 of 50 published cases (44%), where always saying “no selectivity” is right for 25. Of the 25 selective cases it got 6 and had 3 backwards, and it called 9 of the other 25 selective. Where all the functionals agreed it was right for 19 of 38. On 24 further cases it got 11, as does that same guess. This tests the slabs, the energies and that rule together, and says nothing of any one energy's accuracy. The simpler comparisons of rates that are given here weren't tested themselves, and neither they nor the methods' agreement should be read as a forecast of whether or where a film grows. Each surface is one small, ideal patch, which is taken to stay as it is. A rate is that of the most reactive site that was found, however scarce, so a face with few such sites can seem as reactive as one with many. Steps, grain boundaries, dirt, later reactions, the precursor's decomposition in the gas and the growth of nuclei are left out, so a ratio of first steps' rates isn't a film's selectivity. This method's transition states missed our check against measurements: r²SCAN+rVV10 put 18 of 19, mostly of small molecules on silicon and metals, lower against the gas than experiments do, and was off by 0.38 eV on average (76% of their mean size, or 3.7 decades in a rate at 250 °C), and rev-vdW-DF2 by 0.30 eV (59%). A second check judged r²SCAN+rVV10's mean errors by pass marks that we fixed beforehand. Its measurements are mostly of small molecules, and its desorptions mostly of weakly bound ones, near 200 K. The 55 free-energy barriers to desorption from metals were 22% off, mostly too high, which passes, but is no better than guessing one value for all (rev-vdW-DF2 was 30% off, mostly too low, and misses). Without Au and Ag r²SCAN+rVV10's error is 32%, which would miss. The 31 on bare oxides and graphite were 18% off, which passes (rev-vdW-DF2 was 29% off, and misses). The 20 prefactors of desorption were 1.5 decades off, mostly too high, which only just passes, but is no better than guessing one value for all. The 16 free-energy barriers to a first reaction on metals were 26% off, mostly too low, which misses (rev-vdW-DF2 was 26% off, mostly too low, and misses). The 14 free-energy barriers to a layer's decomposition on metals were 51% off, mostly too high, which misses, and is no better than guessing one value for all (rev-vdW-DF2 was 50% off, and misses). The worst was four times too high, in a perfect layer that left its fragments no free site, and 3 more layers gave no value. The 10 chances that a precursor reacts at a collision were 4.2 decades off, too high in 8, which misses, and is no better than guessing one value for all (rev-vdW-DF2 was 4.0 decades off, too high in 8, and misses). About half of those references are our estimates from the dose that saturates a face, whereas the calculation is for its best site. The 12 chances that H₂ or CH₄ reacts at a collision with a metal were 1.6 decades off, too high in 12, which passes (rev-vdW-DF2 was 1.0 decades off, too high in 10, and passes). The 43 full layers' densities were 27% off, which misses. On metals the outcome was right for 42 of 43 molecules that react on heating, and 18 of 27 that leave whole, which misses. Another 5 of its slowest cases hadn't ended. No rate was checked for a precursor of Mo, Ru or Hf, on a native oxide, or for any precursor on a layer.", "definitions": "Energies are electronic ones, in eV, with no zero-point term. A binding energy, a top and a reaction energy count from the surface and the molecule apart, and are negative where they lie lower. A reaction's top is its highest saddle, or what stands in for one, and its products may lie higher still. Its barrier is that top above the whole molecule's bound state, as it's given. No barrier was searched between that state and the gas or a path's start, so the desorption barrier is taken as the binding's size. A reaction's values are those of the site where its path was followed, and its product may lie lower at another. A table of the fastest reaction's rates takes each method's own fastest at each temperature. But on a layer each reaction's way in from the gas was followed too, and gives the top where it's the harder step. A layer's loss counts from the intact layer, with any co-reactant apart. It's that of one of the better-held molecules, so a weaker one may go sooner, and the last ones later. A method that has no value for it is given r²SCAN+rVV10's in the fates. Those and the uptakes are a freshly dosed layer's, before any co-reactant. A star marks what is bound to the surface, and ·H a molecule or ligand that has taken up a hydrogen.", "rates": {"about": "Rates are by transition-state theory, from each named method's energies on r²SCAN+rVV10's structures, with a value for each temperature. The spread is the range of the methods' logarithms. rev-vdW-DF2 and optB88-vdW are close kin, so their agreement shows little. Gases are ideal, with their translation, rigid rotation, symmetry number and spin. Calculated vibrations are r²SCAN+rVV10's harmonic ones, of the whole molecule and of the surface's light atoms that it engages. A small imaginary one counts as real, and any under 50 cm⁻¹ is raised to that. Estimated vibrations come from a rule of ours, which turns a gas's rigid motions into soft vibrations and is fitted to calculated ones, so their prefactors are only typical ones. On 919 calculated states, most of them outside that fit, it misses the free energy's thermal part by 12% on average (about 13-fold in a rate at 280 °C), and by far more with bulky ligands, so it's shifted to match a like calculated state where there is one. For a bulky precursor that is bonded or reacting on an insulator's layer, that shift instead comes from fits of ours to how tightly its structure is held, made on about 4,000 calculated states. With each face left out in turn, they miss those states' thermal part by 5% on average (about threefold in a rate at 250 °C). They're less sure in the most crowded states, and at a top that is no saddle. On a conductor's layer the same fits are used, and are less sure, since they were made on insulators. They're corrected there by half of their mean miss on the clean face, for that precursor or else for others. Every site is taken to cover 0.2 nm², to match the calculated one, to ignore its neighbours and to trap each molecule that strikes it while it's empty. Desorption follows from that by detailed balance. “At once” marks a constant over kT/h, about 10¹³ s⁻¹, where this theory fails and no spread is given. A reaction's rate is how fast an unreacted site is converted for good, if that were its only reaction. A product can fall back until its by-product leaves, or until a further step uses it up, which is assumed to take a second. Only the time that a site spends unreacted is counted, so a rate can exceed that step's. A reaction with no barrier, whose product lies below the bound molecule, is taken straight from the gas, with no wait as that molecule, so its rate is an upper limit. A layer's group that leaves as a molecule counts as lost only once it's in the gas. An H atom that splits off an arriving molecule on a metal is assumed not to return. The rate includes the wait for a molecule, so it can't exceed the collisions, and methods that all reach that limit may still differ on the barrier. Tunnelling, other conformers and a weakly bound molecule's free gliding are left out, so the spread isn't the whole error. These are single steps on an ideal face, and not rates of growth.", "celsius": [150, 250, 350], "pressures_Pa": {"inhibitor": 100, "co-reactant": 100}}, "surfaces": {"W(110)": {"is": "bare W(110)", "work_function_eV": {"r²SCAN+rVV10": 4.99}}, "HfO₂": {"is": "amorphous HfO₂ with 6.7 OH per nm²", "note": "This is one patch of 1.2 nm² of one glass, whose sites differ from each other and from other patches'.", "slab's_band_edges_from_the_vacuum_eV": {"r²SCAN+rVV10": {"highest_filled": -5.69, "lowest_empty": -1.4}, "HSE06-D3(BJ)": {"highest_filled": -6.39, "lowest_empty": -1.07}}}}, "precursor_on_the_clean_surfaces": {"W(110)": {"cell": "1.13 nm², 64 atoms before the gas, 3×3 k-points and 510 eV", "whole_molecule": {"held_by": "3 bonds between its Hf and the face's W and 3 bonds between its N and the face's W", "shortest_distances_Å": {"its Hf to the face's W": 2.97, "its N to the face's W": 2.3}, "its_most_stretched_bond": "Hf–N, by 7%", "bader_charge_of_the_bound_molecule_e": -0.37, "binding_energy_eV": {"r²SCAN+rVV10": -4.02, "rev-vdW-DF2": -3.41, "optB88-vdW": -3.36, "spread": "0.66 eV (16%)"}, "vibrations": "calculated", "desorption": {"log10_rate_constant_per_second": {"r²SCAN+rVV10": [-23.7, -14.6, -8.5], "rev-vdW-DF2": [-16.6, -8.8, -3.6], "optB88-vdW": [-15.9, -8.3, -3.2], "spread": [7.8, 6.3, 5.3]}}}, "fastest_reaction_by_r²SCAN+rVV10_at_250_C": {"equation": "Hf(NMe₂)₄ → C₈H₂₃HfN₄* + H*, by C–H scission", "sort": "scission of one of its C–H bonds", "lengths_at_its_top_Å": {"C–H, parting": 1.48}, "bader_charge_of_the_gas's_atoms_at_its_end_e": -1.24, "reaction_energy_eV": {"r²SCAN+rVV10": -4.89, "rev-vdW-DF2": -4.13, "optB88-vdW": -3.96, "spread": "0.93 eV (19%)"}, "vibrations": "calculated"}, "other_reactions": [{"equation": "Hf(NMe₂)₄ → Hf(NMe₂)₃* + NMe₂*", "doubts": ["Some of these results are doubtful; see the notes after them."], "r²SCAN+rVV10": {"reaction_energy_eV": -4.24}, "notes_on_the_results": {"doubts": ["At 250 °C its product mostly falls back.", "One of its bonds parts where no saddle was located, so its saddle is that of another stage."]}}]}, "HfO₂": {"cell": "1.19 nm², 105 atoms before the gas, 1×1 k-points and 540 eV", "doubts": ["Some of these results are doubtful; see the notes after them."], "whole_molecule": {"held_by": "1 bond between its Hf and the face's O, 1 bond between its N and the face's Hf and 1 hydrogen bond between its N and the face's H", "shortest_distances_Å": {"its Hf to the face's O": 2.13, "its N to the face's Hf": 2.33, "its N to the face's H": 1.88}, "its_most_stretched_bond": "Hf–N, by 11%", "bader_charge_of_the_bound_molecule_e": 0.07, "binding_energy_eV": {"r²SCAN+rVV10": -2.19, "rev-vdW-DF2": -1.83, "optB88-vdW": -2.14, "HSE06-D3(BJ)": -2.18, "ωB97M-V": -2.24, "spread": "0.41 eV (19%)"}, "vibrations": "calculated", "desorption": {"log10_rate_constant_per_second": {"r²SCAN+rVV10": [-2.5, 2.2], "rev-vdW-DF2": [1.7, 5.7, 8.3], "optB88-vdW": [2.7, 5.9], "HSE06-D3(BJ)": [-2.4, 2.3], "ωB97M-V": [-3.2, 1.7, 5.0]}}}, "fastest_reaction_by_r²SCAN+rVV10_at_250_C": {"equation": "O–H* + Hf(NMe₂)₄ → O–Hf(NMe₂)₃* + HNMe₂", "doubts": ["Some of these results are doubtful; see the notes after them."], "sort": "exchange of its NMe₂ with the face's O–H", "lengths_at_its_top_Å": {"O–H, parting": 1.1, "H–N, forming": 1.5, "Hf–O, forming": 2.56}, "desorption_barrier_of_the_by_product_eV": {"r²SCAN+rVV10": 1.08, "rev-vdW-DF2": 0.94, "optB88-vdW": 1.08, "HSE06-D3(BJ)": 0.92, "ωB97M-V": 1.17, "spread": "0.25 eV (23%)"}, "vibrations": "calculated and estimated", "notes_on_the_results": {"doubts": ["Another proposed path, which might be lower, came to nothing in DFT."]}}, "other_reactions": [{"equation": "Hf(NMe₂)₄ → HfC₈H₂₄N₄(H)*, with what it took from the face in brackets", "no_result": "DFT followed it, but its top, its product or its rate was unsound, so its values are left out. As calculated it wasn't clearly faster than those that are given, though it might be."}, {"equation": "Hf(NMe₂)₄ → Hf(NMe₂)₃* + NMe₂*", "no_result": "DFT followed it, but its top, its product or its rate was unsound, so its values are left out. As calculated it wasn't clearly faster than those that are given, though it might be."}], "notes_on_the_results": {"doubts": ["The face has rearranged under the bound molecule, in that 1 of its Hf–O bonds parted. The binding includes that, and no barrier to it was searched for."]}}}, "inhibitor_on_the_clean_surfaces": {"W(110)": {"cell": "1.13 nm², 64 atoms before the gas, 3×3 k-points and 540 eV", "whole_molecule": {"held_by": "1 bond between its C and the face's W and 3 bonds between its O and the face's W", "shortest_distances_Å": {"its C to the face's W": 2.19, "its O to the face's W": 2.11}, "its_most_stretched_bond": "C–O, by 20%", "bader_charge_of_the_bound_molecule_e": -1.08, "binding_energy_eV": {"r²SCAN+rVV10": -2.1, "rev-vdW-DF2": -1.79, "optB88-vdW": -1.78, "spread": "0.32 eV (15%)"}, "vibrations": "calculated", "desorption": {"log10_prefactor_per_second_at_250_C": 18.3, "log10_rate_constant_per_second": {"r²SCAN+rVV10": [-6.1, -1.4, 1.7], "rev-vdW-DF2": [-2.3, 1.7, 4.3], "optB88-vdW": [-2.3, 1.7, 4.3], "spread": [3.8, 3.1, 2.6]}}}, "fastest_reaction_by_r²SCAN+rVV10_at_250_C": {"equation": "HCOOH → CHO₂* + H*, by C–H scission", "sort": "scission of one of its C–H bonds", "lengths_at_its_top_Å": {"C–H, parting": 1.41}, "bader_charge_of_the_gas's_atoms_at_its_end_e": -1.61, "reaction_energy_eV": {"r²SCAN+rVV10": -2.57, "rev-vdW-DF2": -2.16, "optB88-vdW": -2.06, "spread": "0.51 eV (20%)"}, "vibrations": "calculated", "log10_prefactor_per_second_at_250_C": 13.8}, "other_reactions": [{"equation": "HCOOH → O₂CH* + H*, by O–H scission", "r²SCAN+rVV10": {"reaction_energy_eV": -3.17}}]}, "HfO₂": {"cell": "1.19 nm², 105 atoms before the gas, 1×1 k-points and 540 eV", "whole_molecule": {"held_by": "1 bond between its O and the face's Hf and 1 hydrogen bond between its H and the face's O", "shortest_distances_Å": {"its O to the face's Hf": 2.35, "its H to the face's O": 1.43}, "its_most_stretched_bond": "O–H, by 9%", "bader_charge_of_the_bound_molecule_e": -0.05, "binding_energy_eV": {"r²SCAN+rVV10": -1.24, "rev-vdW-DF2": -1.07, "optB88-vdW": -1.17, "HSE06-D3(BJ)": -1.19, "ωB97M-V": -1.19, "spread": "0.17 eV (14%)"}, "vibrations": "calculated", "desorption": {"log10_prefactor_per_second_at_250_C": 17.3, "log10_rate_constant_per_second": {"r²SCAN+rVV10": [3.1, 5.8, 7.6], "rev-vdW-DF2": [5.2, 7.5, 9.1], "optB88-vdW": [3.9, 6.5, 8.2], "HSE06-D3(BJ)": [3.7, 6.3, 8.1], "ωB97M-V": [3.7, 6.3, 8.1], "spread": [2.1, 1.7, 1.5]}}}, "fastest_reaction_by_r²SCAN+rVV10_at_250_C": {"equation": "OH* + HCOOH → O₂CH* + H₂O", "doubts": ["Some of these results are doubtful; see the notes after them."], "sort": "condensation of its O–H with the face's O–H group", "desorption_barrier_of_the_by_product_eV": {"r²SCAN+rVV10": 1.18, "rev-vdW-DF2": 1.02, "optB88-vdW": 1.11, "HSE06-D3(BJ)": 1.05, "ωB97M-V": 1.17, "spread": "0.16 eV (14%)"}, "vibrations": "calculated", "notes_on_the_results": {"doubts": ["No barrier was found on the path to its product, so its rate is an upper limit."]}}, "other_reactions": [{"equation": "HCOOH → O₂CH* + H*, by O–H scission", "doubts": ["Some of these results are doubtful; see the notes after them."], "r²SCAN+rVV10": {"reaction_energy_eV": -1.55}, "notes_on_the_results": {"doubts": ["At 250 °C its product mostly falls back.", "Its saddle is very loose, or another motion's."]}}]}}, "inhibitor_layers": {"W(110)": {"form": "a layer of CHO₂ from HCOOH, held by O–W bonds (HCOOH → CHO₂* + ½ H₂)", "molecules_in_the_cell": 11, "molecules_per_nm2": 7.4, "height_Å": 3.8, "bonds_to_the_face": {"O–W": {"mean_Å": 2.08}}, "share_of_the_face_hidden_from_above": 0.95, "widest_opening_from_above_Å": 0.5, "widest_opening_with_one_missing_Å": 2.2, "energy_of_adding_the_first_eV": {"r²SCAN+rVV10": -2.18, "rev-vdW-DF2": -2.01, "optB88-vdW": -2.1, "spread": "0.17 eV (8%)"}, "loss_by_heat": {"equation": "CHO₂* → H* + CO₂", "doubts": ["Some of these results are doubtful; see the notes after them."], "vibrations": "calculated", "notes_on_the_results": {"doubts": ["A stretch of its way has no located saddle, and a higher one may lie there.", "The layer is crowded, in that its weakest molecule gains 0.9 eV less than a lone one in r²SCAN+rVV10. Any one molecule's loss can relieve that, so a fast loss may only thin the layer."]}}, "loss_by_H₂O": {"equation": "CHO₂* + H₂O → HCOOH + OH*", "doubts": ["Some of these results are doubtful; see the notes after them."], "note": "In r²SCAN+rVV10 its top is crossed far faster than this, and the rate is set by the escape of what leaves.", "vibrations": "calculated", "notes_on_the_results": {"doubts": ["The layer is crowded, in that its weakest molecule gains 0.9 eV less than a lone one in r²SCAN+rVV10. Any one molecule's loss can relieve that, so a fast loss may only thin the layer."]}}}, "HfO₂": {"form": "a layer of CHO₂ from HCOOH, held by O–Hf bonds, in place of some of the face's OH (HCOOH + OH* → CHO₂* + H₂O)", "molecules_in_the_cell": 8, "molecules_per_nm2": 6.7, "height_Å": 1.1, "bonds_to_the_face": {"O–Hf": {"for_each_molecule": 2.4, "mean_Å": 2.27}, "C–Hf": {"for_each_molecule": 0.1, "mean_Å": 2.68}}, "share_of_the_face_hidden_from_above": 0.8, "widest_opening_from_above_Å": 2.9, "widest_opening_with_one_missing_Å": 3.1, "energy_of_adding_the_first_eV": {"r²SCAN+rVV10": -0.68, "rev-vdW-DF2": -0.56, "optB88-vdW": -0.63, "HSE06-D3(BJ)": -0.63, "ωB97M-V": -0.67, "spread": "0.12 eV (18%)"}, "loss_by_H₂O": {"equation": "CHO₂* + H₂O → HCOOH + OH*", "doubts": ["Where a top has no imaginary vibration, its softest one is taken as the reaction's.", "Some of these results are doubtful; see the notes after them."], "vibrations": "calculated", "notes_on_the_results": {"doubts": ["A stretch of its way has no located saddle, and a higher one may lie there.", "Its top has no imaginary vibration among the atoms that were moved, so it's very flat, or needs more of the face to move.", "The layer is crowded, in that its weakest molecule gains 0.9 eV less than a lone one in r²SCAN+rVV10. Any one molecule's loss can relieve that, so a fast loss may only thin the layer."]}}}}, "precursor_on_a_full_layer": {"W(110)": {"note": "These take the layer as given, though r²SCAN+rVV10 doesn't show it to stay at 350 °C.", "cell": "1.48 nm², with 128 atoms in the slab and its layer, 2×2 k-points and a cutoff of 540 eV", "whole_molecule": {"held_by": "bonding of its Hf to an inhibitor's O", "shortest_distances_Å": {"its Hf to an inhibitor's O": 2.29}, "height_of_its_Hf_above_the_undisturbed_layer's_highest_heavy_atom_Å": 2.1, "bader_charge_of_the_bound_molecule_e": 0.03, "binding_energy_eV": {"r²SCAN+rVV10": -1.22, "rev-vdW-DF2": -0.99, "optB88-vdW": -1.29, "spread": "0.30 eV (25%)"}, "vibrations": "estimated"}, "fastest_reaction_by_r²SCAN+rVV10_at_250_C": {"equation": "Hf(NMe₂)₄ → C₈H₂₃HfN₄* + H*, by C–H scission", "doubts": ["Some of these results are doubtful; see the notes after them."], "sort": "scission of one of its C–H bonds", "lengths_at_its_top_Å": {"C–H, parting": 1.42}, "vibrations": "estimated", "log10_prefactor_per_second_at_250_C": 12.0, "notes_on_the_results": {"doubts": ["By r²SCAN+rVV10 at 250 °C its H could return within a second, so its rate holds only if that H is carried off.", "The search moved inhibitors by up to 2.8 Å across the face, and the energies include that. No barrier to those moves was calculated, so the layer may block more than this shows."]}}}}, "precursor_on_a_layer_with_one_molecule_missing": {"W(110)": {"note": "These take the layer as given, though r²SCAN+rVV10 doesn't show it to stay at 350 °C.", "cell": "1.48 nm², with 124 atoms in the slab and its layer, 2×2 k-points and a cutoff of 540 eV", "whole_molecule": {"held_by": "no bond or hydrogen bond, going by distances", "shortest_distances_Å": {"its Hf to an inhibitor's H": 2.78}, "height_of_its_Hf_above_the_undisturbed_layer's_highest_heavy_atom_Å": 3.7, "bader_charge_of_the_bound_molecule_e": 0.03, "binding_energy_eV": {"r²SCAN+rVV10": -0.95, "rev-vdW-DF2": -0.74, "optB88-vdW": -1.05, "spread": "0.31 eV (33%)"}, "vibrations": "estimated", "desorption": {"log10_prefactor_per_second_at_250_C": 19.1, "log10_rate_constant_per_second": {"r²SCAN+rVV10": [9.1, 11.1, 12.3], "rev-vdW-DF2": [11.6, "at once", "at once"], "optB88-vdW": [7.9, 11.5]}}}, "fastest_reaction_by_r²SCAN+rVV10_at_250_C": {"equation": "Hf(NMe₂)₄ → C₈H₂₃HfN₄* + H*, by C–H scission", "doubts": ["Some of these results are doubtful; see the notes after them."], "sort": "scission of one of its C–H bonds", "lengths_at_its_top_Å": {"C–H, parting": 1.97}, "vibrations": "estimated", "log10_prefactor_per_second_at_250_C": 11.7, "notes_on_the_results": {"doubts": ["By r²SCAN+rVV10 at 250 °C its H could return within a second, so its rate holds only if that H is carried off."]}}, "other_reactions": [{"equation": "Hf(NMe₂)₄ → Hf(NMe₂)₃* + NMe₂*", "doubts": ["Some of these results are doubtful; see the notes after them."], "notes_on_the_results": {"doubts": ["At 250 °C its product mostly falls back.", "The search moved inhibitors by up to 2.7 Å across the face, and the energies include that. No barrier to those moves was calculated, so the layer may block more than this shows."]}}, {"equation": "[CHO₂]* + Hf(NMe₂)₄ → NMe₂* + [CHO₂]Hf(NMe₂)₃*, where the inhibitor's group is in square brackets", "doubts": ["Some of these results are doubtful; see the notes after them."], "notes_on_the_results": {"doubts": ["Its saddle wasn't followed down to the reactants and the products."]}}], "notes_on_the_results": {"doubts": ["The precursor binds less strongly here than on the full layer. That layer's pose was tried here too, less the missing molecule, and did worse than there."]}}, "HfO₂": {"cell": "1.19 nm², with 119 atoms in the slab and its layer, 1×1 k-points and a cutoff of 540 eV", "not_searched": ["The clean face's reaction Hf(NMe₂)₄ → Hf(NMe₂)₃* + NMe₂* wasn't searched here."], "whole_molecule": {"held_by": "bonding of its Hf to an inhibitor's O", "shortest_distances_Å": {"its Hf to an inhibitor's O": 2.36}, "height_of_its_Hf_above_the_undisturbed_layer's_highest_heavy_atom_Å": 2.1, "bader_charge_of_the_bound_molecule_e": 0.03, "binding_energy_eV": {"r²SCAN+rVV10": -1.29, "rev-vdW-DF2": -1.04, "optB88-vdW": -1.41, "HSE06-D3(BJ)": -1.29, "ωB97M-V": -1.37, "spread": "0.37 eV (29%)"}, "vibrations": "estimated", "desorption": {"log10_prefactor_per_second_at_250_C": 20.8, "log10_rate_constant_per_second": {"r²SCAN+rVV10": [6.7, 9.4, 11.2], "rev-vdW-DF2": [9.6, 11.7, "at once"], "optB88-vdW": [5.2, 8.2, 10.2], "HSE06-D3(BJ)": [6.6, 9.4, 11.2], "ωB97M-V": [5.7, 8.6, 10.5], "spread": [4.4, 3.5, null]}}}, "fastest_reaction_by_r²SCAN+rVV10_at_250_C": {"equation": "O–H* + Hf(NMe₂)₄ → O–Hf(NMe₂)₃* + HNMe₂, where the product has changes beyond this equation (1 C–N bond formed with an inhibitor's C)", "doubts": ["Some of these results are doubtful; see the notes after them."], "sort": "exchange of its NMe₂ with the face's O–H", "lengths_at_its_top_Å": {"O–H, parting": 1.13, "H–N, forming": 1.47, "Hf–O, forming": 3.48}, "reaction_energy_with_the_by_product_in_the_gas_eV": {"r²SCAN+rVV10": -1.02, "rev-vdW-DF2": -0.69, "optB88-vdW": -0.94, "HSE06-D3(BJ)": -0.96, "ωB97M-V": -1.19, "spread": "0.50 eV (49%)"}, "desorption_barrier_of_the_by_product_eV": {"r²SCAN+rVV10": 0.49, "rev-vdW-DF2": 0.36, "optB88-vdW": 0.52, "HSE06-D3(BJ)": 0.36, "ωB97M-V": 0.58, "spread": "0.22 eV (45%)"}, "vibrations": "calculated and estimated", "log10_prefactor_per_second_at_250_C": 10.1, "notes_on_the_results": {"doubts": ["The search moved inhibitors by up to 2.9 Å across the face, and the energies include that. No barrier to those moves was calculated, so the layer may block more than this shows.", "Other bonds changed too, or an inhibitor was pushed up, and the energies include that."]}}, "other_reactions": [{"equation": "Hf(NMe₂)₄ → HfC₈H₂₄N₄(H)*, with what it took from the face in brackets", "doubts": ["Some of these results are doubtful; see the notes after them."], "notes_on_the_results": {"doubts": ["At 250 °C its product mostly falls back.", "Its saddle wasn't followed down to the reactants and the products."]}}]}}}